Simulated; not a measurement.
{"film": "amorphous In–Ga–Zn oxide (In:Ga:Zn = 1:1:2)", "defect": "one H in an oxygen vacancy", "method": "Plane-wave PAW DFT in VASP 6.6.1, with the potentials In_d, Ga_d_GW, Zn, O and H, at 450 eV, in a periodic amorphous cell of about 72 metal atoms, made self-consistent at the one k-point (¼, ¼, ¼). Each run begins with a rough one in PBEsol, which in a charged cell gives a BRMIX warning, as it starts from neutral atoms. Every run is a single point at a structure that r²SCAN relaxed in our DFT code, in a cell that a learned potential had quenched. A defect's structure is a minimum from a search about one site. It needn't be the lowest there, nor its charge the stable one. The cell has one defect for about 100 O, and a uniform background cancels any charge. Its O are matched to the perfect film's by the least movement, which also names any vacant site, and a distance from the defect is from the nearest of that site and its H. r²SCAN and LAK are meta-GGAs, and HSE06 is a screened hybrid. A shift is a core electron's binding energy, as XPS sees it, less its element's mean in the perfect cell. An initial-state shift has no hole, and is that of the depth of r²SCAN's 1s level, for the metals too. A shift with the hole comes from the cost in total energy of taking an electron from one atom's O 1s, In 3d, Ga 2p or Zn 2p shell and out of the cell, while the valence electrons relax, without spin, and the atoms and the other core electrons are held. That cost less the 1s level's depth is set against its mean over eight O, or two atoms of that metal, drawn at random from the perfect cell, and the difference is added to the initial-state shift. A defect's cell is aligned with the perfect one on the levels of the half of the atoms that lie furthest from the defect. The atoms described are any hydroxyl's O, the nearest metal to any H on metal and, where electrons are trapped, the nearby metal or pair of metals whose spheres gain most s electrons in r²SCAN. Beside an H, those must also match the metals that hold the electrons in our DFT code. If that leaves no O or no metal, the most changed one is added, which is that within 4 Å whose 1s level the defect moves most, up or down. In, Ga and Zn count as bonded to O within 2.65, 2.35 and 2.5 Å, and to H within 2.45, 2.2 and 2.25, and H to O within 1.3.", "film's_making": "The film is modelled by 8 cubic, periodic and stoichiometric cells of 162 atoms, with no surface and no hydrogen of their own. A learned potential cooled each from a melt, at 30 K/ps from 1,900 to 700 K, at no pressure. Most compositions were cooled more slowly, but those like this one then tend to crystallise. r²SCAN relaxed the cells to zero pressure, though a cube keeps a shear stress of about 1 GPa, and aged them: it put a vacancy (neutral, and +2) or a proton at each O, or a hydride beside each metal atom, relaxed, undid that and relaxed again, and kept any form that was over 0.04 eV lower with no O–O or metal–metal bond. A wider search can still find lower ones. A sputtered or ALD film isn't made so, and its structure may differ.", "known_errors": "An initial-state shift can have the wrong sign beside a defect: in our first 450 or so defects, r²SCAN's hole added 0.4 to 1.0 eV at a hydroxyl, and took 0.3 to 1.0 eV from a metal with trapped electrons, 0.2 ± 0.1 from a hydride's metal and 0.1 ± 0.2 from an O beside a vacancy. Beside a charged defect that was alone, with no free carriers, the shifts would be roughly 0.2 eV higher for each positive charge and lower for each negative one, which can be 100% of them, and that isn't added. The few drawn atoms leave the zero of the shifts with a hole unsure by about 0.04 eV, or 8% of a shift of 0.5 eV. In five defects' cells, a cutoff of 600 eV or four k-points moved r²SCAN's shifts by at most 0.01 eV, or 2% of their mean size. Between gases, such shifts were within about 5% of those of PySCF with all electrons, though each metal had only two or three gases. No larger cell was tried, and no second code has repeated a film.", "lab_check": "Against hydroxyls' measured O 1s shifts in eight crystalline hydroxides and oxyhydroxides, r²SCAN's were 14% (0.16 eV) off on average, mostly too small, which passes our bar of 25%. LAK's and HSE06's were 12% off. In amorphous InGaZnO₄, ZnGa₂O₄ and ZnAl₂O₄, seven separations of O 1s from a metal's line, less the same in that metal's own oxide, were 92% (0.23 eV) off in r²SCAN, which misses that bar, though the sources themselves scatter by 0.1 to 0.3 eV. The shifts of metal–metal bonds in GaSe and InSe had the right sign and were 33% too small, but are too few for a test. No shift at a vacancy or a hydride was checked.", "series": "XPS shifts: single H atoms in oxygen vacancies in amorphous In–Ga–Zn oxide (In:Ga:Zn = 1:1:2)", "cell": {"name": "cell 1, site 73", "atoms_with_no_defect": "In18 Ga18 Zn36 O90", "side_Å": 12.81, "film's_density_g/cm³": 5.67}, "charge": "+1", "hydrogen_is": "H on metal", "metals_about_the_vacant_site_in_the_perfect_film": "In2Zn2", "atoms_within_4_Å_of_the_defect_or_described_below,_by_their_numbers_in_this_cell,_xyz_in_Å": "the vacant site: 0.29 0.22 -0.07; H 161: 0.00 0.00 0.00; In 11: -0.78 -0.55 -1.43; Zn 65: 2.52 -0.01 0.94; O 81: -0.34 1.25 2.16; In 16: 0.31 2.69 0.76; O 142: 1.55 -1.68 1.37; Zn 56: -0.31 -2.04 1.85; O 133: 0.28 2.82 -1.38; O 159: 2.51 1.98 1.10; O 74: -2.03 -1.34 1.91; O 102: 0.44 -2.44 -1.98; O 156: 0.04 0.10 -3.26; Zn 52: -2.11 0.59 2.36; O 103: -2.25 1.11 -2.11; O 150: 3.50 -0.06 -0.77; O 97: -2.42 -1.80 -1.46; Zn 55: 0.66 1.97 -3.04; In 1: 1.54 -3.15 -0.24; Zn 36: -3.17 -1.68 0.37; Zn 41: -1.78 3.16 -1.63; O 83: -1.87 3.49 0.35; O 122: -0.51 -3.85 0.77", "atoms": [{"line": "O 1s of atom 122", "is": "the most changed O within 4 Å", "neighbours_(and_how_many_O_each_metal_has)": "Ga at 1.87 Å (4 O), Zn at 2.12 Å (4 O), Zn at 2.12 Å (4 O), In at 2.39 Å (6 O)", "from_the_defect_Å": 3.96, "in_the_perfect_film": "Ga at 1.86 Å (4 O), Zn at 1.99 Å (4 O), In at 2.23 Å (6 O)", "moved_from_there_Å": 0.27, "initial-state_shift_in_r²SCAN_eV": 0.25, "of_which_the_change_from_the_perfect_film_eV": 0.44, "shift_with_the_hole_eV": {"r²SCAN": 0.03, "LAK": 0.07, "HSE06": 0.06}}, {"line": "In 3d of atom 11", "is": "the nearest metal to an H on metal", "neighbours": "O at 2.06, 2.10, 2.31 and 2.32 Å; H at 1.72 Å; nearest metal Zn at 3.08 Å", "from_the_defect_Å": 1.72, "in_the_perfect_film": "O at 2.04, 2.07, 2.09, 2.24 and 2.25 Å; nearest metal Zn at 2.98 Å", "moved_from_there_Å": 0.15, "initial-state_shift_in_r²SCAN_eV": 0.4, "of_which_the_change_from_the_perfect_film_eV": 0.14, "shift_with_the_hole_eV": {"r²SCAN": 0.2, "LAK": 0.21, "HSE06": 0.23}}], "other_atoms_within_4_Å": {"columns": "the atom (and its neighbours), its distance from the defect in Å, its initial-state shift in r²SCAN, and the change in that from the perfect film, in eV", "rows": ["Zn 65 (4 O) 2.46 0.21 0.20", "O 81 (InZn2, was InZn3) 2.52 -0.37 -0.20", "In 16 (6 O, was 5 O) 2.60 0.46 0.32", "O 142 (InZn3) 2.66 0.47 0.03", "Zn 56 (4 O) 2.77 0.56 0.30", "O 133 (InZn3) 2.91 0.40 0.39", "O 159 (In2Zn2, was InZn2) 3.06 -0.10 0.11", "O 74 (Zn4) 3.09 0.19 0.10", "O 102 (In2GaZn) 3.17 0.48 -0.06", "O 156 (In2Zn2) 3.20 0.29 0.10", "Zn 52 (4 O) 3.22 -0.26 -0.19", "O 103 (In2GaZn) 3.27 0.26 0.07", "O 150 (GaZn2) 3.29 -0.35 -0.07", "O 97 (InGaZn2) 3.35 -0.03 -0.20", "Zn 55 (4 O) 3.47 0.47 0.19", "In 1 (6 O) 3.52 0.11 0.12", "Zn 36 (4 O) 3.60 -0.18 -0.09", "Zn 41 (5 O) 3.92 0.10 0.11", "O 83 (InGaZn2, was InGaZn) 3.95 0.12 0.31"]}, "initial-state_shifts_in_r²SCAN_of_the_cell's_89_O": {"mean_change_from_the_perfect_film_of_the_12_within_4_Å_eV": 0.09, "greatest_eV": {"here": 0.78, "at_the_same_sites_in_the_perfect_film": 0.79}, "number_over_+0.8_eV": {"here": 0, "at_the_same_sites_in_the_perfect_film": 0}}, "rough_addition_to_the_shifts_beside_the_defect_if_it_were_alone,_with_no_background_or_free_carriers,_as_a_point_charge_in_the_film's_calculated_static_permittivity_eV": 0.23, "mean_seconds_for_one_hole_on_16_vCPUs,_with_the_last_two_starting_from_r²SCAN's_orbitals": {"the start in PBEsol": 263, "r²SCAN": 448, "LAK": 566, "HSE06": 2607}, "run_times": ["r²SCAN ground state, with core levels and field gradients, in VASP, 2 runs (162 atoms): 581 to 607 s each on 16 vCPUs (AMD EPYC, Intel Xeon).", "single points with a core hole in r²SCAN, then LAK, then HSE06, in VASP, 2 runs (162 atoms): 3,852 to 3,921 s each on 16 vCPUs (AMD EPYC, Intel Xeon).", "LAK ground state, with core levels and field gradients, in VASP (162 atoms): 969 s on 16 vCPUs (AMD EPYC).", "HSE06 ground state, with core levels and field gradients, in VASP (162 atoms): 2,575 s on 16 vCPUs (AMD EPYC)."]}